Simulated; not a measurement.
{"formula": "K2BaPuF8", "space_group": "I-4m2", "property": "effective masses", "method": {"name": "r²SCAN without spin–orbit coupling or phonons, as the bare bands' conductivity masses, averaged over each edge's carriers at 300 K", "program": "The DFT code and BoltzTraP2 26.3.1"}, "notes": ["A carrier's mass is the harmonic mean over directions.", "The distance to the next band is the least at one k-point, among the states within 0.1 eV of the edge.", "A density-of-states mass is that of one band with both spins which would hold as many carriers.", "The moments are held in their order, which a real crystal may have lost at 300 K. Another order, even of nearly the same energy, can halve or double a heavy mass.", "Values are capped at 50 mₑ. A heavier mass is only rough, and the interpolation's noise can make it far too light.", "In reality an actinide's 5f bands are much changed by spin–orbit coupling and by correlation, which are left out, so the figures for any edge that is made of them are only a rough guide.", "Coordinates of k are in the reciprocal axes of the conventional cell.", "The remaining notes are on the crystal's structure and ground state.", "A partly filled 5f shell has several states in r²SCAN, and a calculation can end in one that is up to 0.1 eV per atom above the lowest, with another gap and another ranking of the magnetic orders.", "r²SCAN puts the filled 5f levels of plutonium too high and the empty ones too low, so the real gap may be much wider than r²SCAN's, as it was by 1.5 to 2 eV in our tests of three dioxides.", "With spin–orbit coupling a gap in r²SCAN is usually too narrow, so it needn't be nearer the real one than the gap without.", "r²SCAN can choose the wrong magnetic order, or give one to a crystal that really has none."], "caution": "Some of these results are doubtful; see the notes after them.", "structure": {"cell": {"a": 5.964, "c": 11.778}, "sites": [["K", "2a", 0, 0, 0], ["K", "2c", 0, 0.5, 0.25], ["Ba", "2b", 0, 0, 0.5], ["Pu", "2d", 0, 0.5, 0.75], ["F", "16j", 0.217, 0.2792, 0.6367]], "relaxed_in": "r²SCAN", "starting_structure": "a calculated one from the Alexandria database"}, "values": {"electron_mass_mₑ": "over 50", "electron_masses_by_direction_mₑ": {"in the ab plane": "over 50", "along c": "over 50"}, "electron_density_of_states_mass_mₑ": 28, "effective_density_of_conduction_states_at_300_K_per_cm3": 3.7e+21, "conduction_bottom_at": "zone-boundary point k = (0.5, 0, 0.5)", "distance_to_the_next_conduction_band_of_its_spin_eV": 0.0, "distance_to_the_conduction_bottom_of_the_other_spin_eV": 1.1, "hole_mass_mₑ": 49, "hole_masses_by_direction_mₑ": {"in the ab plane": "over 50", "along c": 27}, "hole_density_of_states_mass_mₑ": 18, "effective_density_of_valence_states_at_300_K_per_cm3": 1.9e+21, "valence_top_at": "Γ", "distance_to_the_next_valence_band_of_its_spin_eV": 0.14, "distance_to_the_valence_top_of_the_other_spin_eV": 1.94}, "ground_state": {"method": "r²SCAN", "program": "dft", "energy_above_hull_meV_per_atom": 6, "magnetic_order": "ferromagnetic", "kind_of_order_is_decided_in_this_method": false}, "notes_on_the_results": {"notes": ["Spin–orbit coupling, which is left out, takes much of r²SCAN's gap, so the real masses may be far from these, and even several times lighter.", "Electrons, whose edge lies at the zone-boundary point k = (0.5, 0, 0.5): 87 mₑ in the ab plane and 3700 along c, with a harmonic mean of 130. Their density-of-states mass, that of one band with both spins which would hold as many carriers as all their valleys do, is 28.0 mₑ. At the edge's own wavevector, the next band of its spin lies 0.04 eV higher. Among the states within 0.1 eV of the edge, that vertical distance falls to zero. The other spin's edge lies about 1.10 eV higher.", "Holes, whose edge lies at Γ: 82 mₑ in the ab plane and 27.4 along c, with a harmonic mean of 49.4. Their density-of-states mass, that of one band with both spins which would hold as many carriers as all their valleys do, is 17.6 mₑ. At the edge's own wavevector, the next band of its spin lies 0.21 eV lower. Among the states within 0.1 eV of the edge, that vertical distance falls to about 0.14 eV. The other spin's edge lies about 1.94 eV lower.", "The gap of these bands, 1.65 eV, is well under HSE06's, 3.92, so their edges may be other states than the real ones, or have other shapes.", "The remaining notes are on the crystal's structure and ground state.", "The ground state's moments on plutonium are the spins alone, without the orbital moments that spin–orbit coupling brings. The real moments on plutonium, and their order, may be quite different, or they may vanish.", "The magnetic order is undecided, since the lowest states are too close to rank with confidence."], "on_the_method": {"known_error": "We have no test on magnets or on bands as narrow as its electrons' and holes', whose masses depend strongly on the functional, and whose real carriers often hop as small polarons."}}, "run_times": {"this_property": ["r²SCAN single point with band energies, 4 runs (12 atoms, 200 k-points, spin-polarised): from 17 s (bands at 30 k-points) to 90 s (bands at 320 k-points) on 16 vCPUs, summing to 3.5 min.", "r²SCAN single point with band energies (12 atoms, 200 k-points, bands at 1 k-point, spin-polarised): 2.0 min on 4 vCPUs (Intel Xeon).", "BoltzTraP2, band interpolation and Boltzmann transport (12 atoms, 5 bands, 46 irreducible k-points): 3 s on 4 vCPUs (AMD EPYC).", "Together these used 64 vCPU-minutes."]}}